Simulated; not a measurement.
{"formula": "U2O2Te", "space_group": "I4/mmm", "property": "phonon spectrum", "method": {"name": "harmonic phonons by finite displacements in r²SCAN", "program": "The DFT code for the forces and phonopy 4.13 for the interpolation, with our own scripts for the force constants and sums", "known_error": "Our tests against measurement had no spectrum whose electrons changed their state."}, "notes": ["Wavevectors q are in the reciprocal axes of the conventional cell.", "The vibrations are calculated without spin–orbit coupling, which can shift them with such heavy atoms.", "The remaining notes are on the crystal's structure and ground state.", "A partly filled 5f shell has several states in r²SCAN, and a calculation can end in one that is up to 0.1 eV per atom above the lowest, with another gap and another ranking of the magnetic orders. In our tests, r²SCAN's volumes for metals with moments on uranium ran from 4% too small to 7% too large.", "DFT can miss strong correlation in the 5f bands of uranium, so the real states at the Fermi level may be quite different.", "Without a U, r²SCAN can turn an insulating oxide or halide with moments into a metal.", "r²SCAN can give a metal moments that are too large, or that the real one lacks, and can choose the wrong order."], "caution": "Some of these results are doubtful; see the notes after them.", "structure": {"cell": {"a": 3.995, "c": 12.836}, "sites": [["U", "4e", 0, 0, 0.3471], ["O", "4d", 0, 0.5, 0.25], ["Te", "2a", 0, 0, 0]], "relaxed_in": "r²SCAN", "starting_structure": "a calculated one from the Materials Project"}, "values": {"has_imaginary_modes": null, "highest_frequency_cm-1": null, "mean_frequency_cm-1": null, "zero_point_energy_meV_per_atom": null, "vibrational_entropy_J_per_K_mol_atoms": null, "isochoric_heat_capacity_J_per_K_mol_atoms": null}, "ground_state": {"method": "r²SCAN", "program": "dft", "energy_above_hull_meV_per_atom": 0, "magnetic_order": "ferromagnetic", "kind_of_order_is_decided_in_this_method": false}, "notes_on_the_results": {"notes": ["The spectrum isn't settled, since shifts of the atoms by about 0.003 Å changed the energy or the moments by more than harmonic forces allow.", "So the following numbers, which the forces give all the same, don't count as values. They may be far off, and show neither that the crystal is stable nor that it would distort. They were found by frozen waves at 6 distinct wavevectors, interpolated by phonopy from a superlattice that is at least 7 Å across. In its magnetic state the force constants repeat in a cell 2 times the primitive one, in which modes are counted. The lowest mode is 494i cm⁻¹ at the zone-boundary point q = (0, 0, 1).", "The modes are counted in a larger cell than the crystal's primitive one, and each wave holds several of the crystal's own. So Γ, the zone's boundary and a wave that doubles the cell are here the larger cell's, and no frequency counts as the crystal's value at one of those. At Γ the optical modes are at 286i, 127i, 61i, 55, 75, 76, 85, 86, 88, 89, 89, 107, 111, 125, 133, 151, 188, 255, 280, 291, 301, 373, 383, 417, 434, 450 and 452 cm⁻¹. The whole spectrum's top is 600 cm⁻¹.", "On the zone's boundary, where a wave doubles the cell, the lowest mode at each point is 494i cm⁻¹ at q = (0, 0, 1), 249i cm⁻¹ at q = (1/2, 0, 1/2), 243i cm⁻¹ at q = (1/4, 0, 3/4), 199i cm⁻¹ at q = (1/4, 0, 1/4) and 122i cm⁻¹ at q = (1/2, 1/4, 1/4).", "With every imaginary mode, which is 17.5% of all, taken as a real one of the same size, the sums over the zone give a mean frequency of 195 cm⁻¹, a zero-point energy of 36.3 meV per atom, and at 298 K an entropy of 35.2 and a heat capacity of 22.5 J/(K·mol of atoms).", "The remaining notes are on the crystal's structure and ground state.", "One compound that might be among its lowest competing phases, U₁₇O₃₁ (from the Materials Project, space group Cm, with 48 atoms in its primitive cell), went uncalculated, so the energy above the hull may be too low.", "The ground state's moments on uranium are the spins alone, without the orbital moments that spin–orbit coupling brings. The real moments on uranium, and their order, may be quite different, and in many such metals they vanish.", "The magnetic order is undecided, since the lowest states are too close to rank with confidence.", "Spin–orbit coupling takes the ground state's density of states at the Fermi level from 0.23 to 0.28 per eV per atom."]}, "run_times": {"this_property": ["r²SCAN single point, 19 runs (10 atoms, 288 k-points, spin-polarised): 2.8 to 37 min each on 16 vCPUs (AMD EPYC), summing to 7.4 h.", "r²SCAN single point, 58 runs (20 atoms, 144 k-points, spin-polarised): 31 min to 1.9 h each on 32 vCPUs, summing to 62 h.", "r²SCAN single point, with its SCF unconverged, 118 runs (spin-polarised): from 11 min (20 atoms, 144 k-points) to 43 min (10 atoms, 288 k-points) on 16 vCPUs (AMD EPYC), summing to 41 h.", "phonopy, phonon spectrum and thermal properties from given force constants (10 atoms): 2 s on 4 vCPUs (AMD EPYC).", "Together these used 2763 vCPU-hours."]}}